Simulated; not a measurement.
{"formula": "La3S4", "space_group": "I-43d", "property": "the elastic constants, and the bulk, shear and Young's moduli", "method": {"name": "small strains, starting from the crystal as relaxed in PBEsol", "program": "our DFT code", "run_in": "PBEsol", "as_run": ["Our DFT code strained the relaxed crystal, in PBEsol."], "in_general": "The cell is strained slightly along each independent direction, its atoms are relaxed, and the elastic constants are read from the stresses, in the ground state's own method and magnetic order. The moduli are Hill's means for a dense polycrystal at 0 K. They say how a perfect crystal gives at first, and nothing of when it yields or breaks. Our DFT code, VASP or ABINIT gives the forces and stresses, and our own scripts fit the constants to them. Outside our DFT code they also relax the atoms, and they correct VASP's stress for its cutoff."}, "notes": ["Our DFT code strained the relaxed crystal, in PBEsol."], "structure": {"cell": {"a": 8.61}, "sites": [["La", "12a", 0.375, 0, 0.25], ["S", "16c", 0.0766, 0.0766, 0.0766]], "relaxed_in": "PBEsol", "starting_structure": "a measured one from the Crystallography Open Database"}, "values": {"bulk_modulus_in_GPa": 86, "shear_modulus_in_GPa": 37, "Young's_modulus_in_GPa": 98}, "notes_on_the_results": {"notes": ["Elastic constants in GPa (atoms relaxed under strains of about 2%): C₁₁ = 138, C₁₂ = 60.0, C₄₄ = 36.5.", "A polycrystal, by Hill's mean: bulk modulus 86.0 GPa, shear modulus 37.5 GPa, Young's modulus 98.2 GPa, Poisson's ratio 0.31."]}, "run_times": {"this_calculation": ["Our DFT code, PBEsol relaxation in a fixed cell for the elastic constants, 2 runs (14 atoms, 9×9×9 k-mesh): 52 s (5 steps) and 73 s (6 steps) on 16 vCPUs (AMD EPYC)."]}}